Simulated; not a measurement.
{"formula": "Mn6(PO4)4·H2O", "space_group": "Cc", "property": "magnetic ground state among collinear orders", "method": {"name": "r²SCAN+U (U = 1.7 eV on Mn)", "program": "dft", "known_error": "On oxides and halides with a U in our tests, it told rightly whether a magnet has a net moment or is an antiferromagnet in 158 of 184, missed measured ordered moments by 0.3 μB on average, and gave an order to 10 of 11 that really have none. Its competing phases and elements may have used any of our builds. Put on one zero, their energies agreed within 0.13 meV per atom in nine of ten, but about one magnetic run in fifty ended in another state."}, "notes": ["The moments are spins alone, and a site's is that within a sphere whose radius is about 0.4 of its atom's shortest bond.", "A label such as Mn1 counts that element's sites, in the structure's order.", "In our tests on oxides of divalent Mn or Ni, the gap in r²SCAN with a U was mostly too narrow, by up to 1.8 eV."], "caution": "Some of these results are doubtful; see the notes after them.", "values": {"magnetic_order": "antiferromagnetic", "kind_of_order_is_decided_in_this_method": true, "net_moment_μB_per_formula_unit": 0.0, "site_moments_μB": {"Mn1": [4.28, -4.28], "Mn2": [4.17, -4.17], "Mn3": [4.17, -4.17], "Mn4": [4.16, -4.16], "Mn5": [4.23, -4.23], "Mn6": [4.2, -4.2], "O4": [0.04, -0.04], "O11": [0.04, -0.04], "O12": [0.04, -0.04], "O14": [0.04, -0.04], "O16": [0.04, -0.04]}, "list_of_orders": [{"order": "the ground state's order (spins opposed in all of the Mn1–Mn4 pairs at 3.19 Å, all of the Mn2–Mn6 pairs at 3.19 Å, none of the Mn2–Mn3 pairs at 3.32 Å, none of the Mn1–Mn6 pairs at 3.39 Å, all of the Mn3–Mn6 pairs at 4.01 Å and all of the Mn1–Mn6 pairs at 4.07 Å)", "energy_meV_per_magnetic_atom": -9.4}, {"order": "spins opposed in all of the Mn1–Mn4 pairs at 3.19 Å, none of the Mn2–Mn6 pairs at 3.19 Å, all of the Mn2–Mn3 pairs at 3.32 Å, none of the Mn1–Mn6 pairs at 3.39 Å, all of the Mn3–Mn6 pairs at 4.01 Å and all of the Mn1–Mn6 pairs at 4.07 Å", "energy_meV_per_magnetic_atom": -8.8}, {"order": "spins opposed in all of the Mn1–Mn4 pairs at 3.19 Å, none of the Mn2–Mn6 pairs at 3.19 Å, all of the Mn2–Mn3 pairs at 3.32 Å, none of the Mn1–Mn6 pairs at 3.39 Å, all of the Mn3–Mn6 pairs at 4.01 Å and none of the Mn1–Mn6 pairs at 4.07 Å", "energy_meV_per_magnetic_atom": -8.4}, {"order": "parallel spins", "energy_meV_per_magnetic_atom": 0}]}, "structure": {"cell": {"a": 9.341, "b": 17.477, "c": 8.159, "beta": 92.68}, "sites": [["Mn", "4a", 0, 0.0841, 0], ["Mn", "4a", 0.03, 0.4147, 0.0353], ["Mn", "4a", 0.2089, 0.1194, 0.3592], ["Mn", "4a", 0.2546, 0.2976, 0.586], ["Mn", "4a", 0.2946, 0.1877, 0.9322], ["Mn", "4a", 0.3569, 0.3724, 0.1222], ["H", "4a", 0.027, 0.4228, 0.3873], ["H", "4a", 0.5106, 0.0749, 0.0751], ["P", "4a", 0.0792, 0.2546, 0.234], ["P", "4a", 0.1769, 0.0506, 0.6697], ["P", "4a", 0.2515, 0.4687, 0.7699], ["P", "4a", 0.4724, 0.2396, 0.2882], ["O", "4a", 0.0589, 0.0835, 0.5496], ["O", "4a", 0.1011, 0.4972, 0.7115], ["O", "4a", 0.1254, 0.1855, 0.1291], ["O", "4a", 0.1369, 0.2587, 0.7881], ["O", "4a", 0.1385, 0.3307, 0.1724], ["O", "4a", 0.1424, 0.2356, 0.407], ["O", "4a", 0.149, 0.0355, 0.1883], ["O", "4a", 0.1774, 0.0893, 0.8389], ["O", "4a", 0.2333, 0.4256, 0.9327], ["O", "4a", 0.3126, 0.412, 0.644], ["O", "4a", 0.3175, 0.0657, 0.584], ["O", "4a", 0.3564, 0.464, 0.2969], ["O", "4a", 0.407, 0.2531, 0.1134], ["O", "4a", 0.4148, 0.2393, 0.7353], ["O", "4a", 0.4156, 0.3072, 0.3901], ["O", "4a", 0.4248, 0.1609, 0.3524], ["O", "4a", 0.4899, 0.1064, 0.9775]], "relaxed_in": "r²SCAN+U (U = 1.7 eV on Mn)", "starting_structure": "a measured one from the Crystallography Open Database"}, "ground_state": {"method": "r²SCAN+U", "program": "dft", "energy_above_hull_meV_per_atom": 0}, "notes_on_the_results": {"notes": ["By their coarse meshes of k-points, the list's energies can be several meV off.", "Spins are opposed in all of the Mn1–Mn4 pairs at 3.19 Å and in all of the Mn2–Mn6 pairs at 3.19 Å.", "This is the lowest state found from 59 collinear starts. The list's distances and energies, per Mn, are from rougher runs with fewer k-points, on the structure relaxed from parallel spins. With the full k-points, and relaxed only where that promised a gain, this state lies 9.3 meV per Mn below parallel spins. Relaxing this order promised next to no gain, so its structure is the one to which the parallel start relaxed. The list leaves out further states, from −8.3 up."]}}